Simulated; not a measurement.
{"formula": "Ca2CdIrO6", "space_group": "R-3", "property": "relaxed structure and formation energy", "method": {"name": "r²SCAN", "program": "dft", "known_error": "On oxides and halides in our tests, it missed measured formation enthalpies by 0.07 eV per atom and volumes by 1% on average. Its competing phases and elements may have used any of our builds. Put on one zero, their energies agreed within 0.13 meV per atom in nine of ten, but about one magnetic run in fifty ended in another state."}, "notes": ["A learned potential took the relaxation's first steps, and DFT finished it. No distortion of lower symmetry was looked for, except any that an order of spins or orbitals brings, so the crystal may be unstable against one.", "The values with spin–orbit coupling rest on a further run, with no atom moved and the spins started along c. All the others leave it out.", "The hull is built from a list of measured and predicted phases of these elements, in the same method. Most of those were relaxed by a learned potential and then loosely by DFT, which in a few left the potential's cell as it was.", "In our tests the cohesive energies of 22 transition metals missed by 0.4 eV per atom on average, and a compound carries its elements' errors in proportion.", "Through its 9 O, Ca shares faces with 1 Cd and 1 Ir, edges with 6 Ca, 3 Cd and 3 Ir, and corners with 6 Ca. Through its 6 O, Cd shares faces with 2 Ca, edges with 6 Ca, and corners with 6 Ir. Through its 6 O, Ir shares faces with 2 Ca, edges with 6 Ca, and corners with 6 Cd.", "The formation energy is relative to fcc Ca, hcp Cd, fcc Ir and O₂ molecules.", "Our list of phases has no other structure of this formula, so none was compared.", "Its gap is called direct or indirect in the zone of the magnetic cell, which is twice as large as the crystal's primitive cell and folds its bands.", "With spin–orbit coupling a gap in r²SCAN is usually too narrow, so it needn't be nearer the real one than the gap without.", "The magnetic orders were compared without spin–orbit coupling, which is strong on Ir, and can change which is lowest.", "r²SCAN can choose the wrong magnetic order, or give one to a crystal that really has none."], "caution": "Some of these results are doubtful; see the notes after them.", "structure": {"cell": {"a": 5.752, "c": 13.482}, "sites": [["Ca", "6c", 0, 0, 0.2683], ["Cd", "3a", 0, 0, 0], ["Ir", "3b", 0, 0, 0.5], ["O", "18f", 0.0413, 0.2908, 0.5832]], "relaxed_in": "r²SCAN", "before_relaxation": {"source": "a calculated one, made by putting other elements into a structure from the Materials Project or the Crystallography Open Database and relaxing it with the learned potential PET-OMat", "space_group": "R-3", "cell": {"a": 5.818, "c": 13.751}, "sites": [["Ca", "6c", 0, 0, 0.2716], ["Cd", "3a", 0, 0, 0], ["Ir", "3b", 0, 0, 0.5], ["O", "18f", 0.0362, 0.2886, 0.5834]]}}, "values": {"formation_energy_eV_per_atom": -1.905, "energy_above_hull_meV_per_atom": 31, "cohesive_energy_eV_per_atom": 4.85, "band_gap_eV": 0.75, "gap_is_direct": false, "least_direct_gap_eV": 0.82, "density_g_per_cm3": 6.2, "volume_Å3_per_atom": 12.87, "magnetic_order": "antiferromagnetic", "net_moment_μB_per_formula_unit": 0.0, "formation_energy_with_spin_orbit_eV_per_atom": -1.913, "band_gap_with_spin_orbit_eV": 0.62, "dimensions_of_bonding": 3, "is_polar": false, "nearest_neighbours_Å": {"Ir–O": 1.93, "Cd–O": 2.27, "Ca–O": 2.3}, "neighbours": {"Ca": "9 O (3 at 2.30, 3 at 2.54 and 3 at 3.17 Å) and 1 Ir at 3.12 Å [3 more O at 3.49 Å]", "Cd": "6 O at 2.27 Å [CdO₆ octahedron, angles 83 to 97°]", "Ir": "6 O at 1.93 Å [IrO₆ octahedron]", "O": "1 Ir at 1.93 Å, 1 Cd at 2.27 Å and 3 Ca (1 at 2.30, 1 at 2.54 and 1 at 3.17 Å)"}, "shortest_distances_of_other_pairs_Å": {"Ca–Cd": 3.43, "Ca–Ca": 3.75}, "lowest_mixture_of_other_formulas": [{"formula": "Ca3IrO6", "space_group": "R-3", "share_of_atoms": 0.667, "formation_energy_eV_per_atom": -2.364, "structure_is_from": "OQMD"}, {"formula": "Cd2Ir2O7", "space_group": "Fd-3m", "share_of_atoms": 0.183, "formation_energy_eV_per_atom": -1.045, "structure_is_from": "OQMD"}, {"formula": "CdO", "space_group": "Fm-3m", "share_of_atoms": 0.133, "formation_energy_eV_per_atom": -1.257, "structure_is_from": "the Materials Project"}, {"formula": "O2", "space_group": "C2/m", "share_of_atoms": 0.017, "formation_energy_eV_per_atom": -0.028, "structure_is_from": "the Materials Project"}], "energy_above_that_mixture_meV_per_atom": 31}, "notes_on_the_results": {"notes": ["The magnetic order is undecided, since the states that were compared may fill their orbitals differently.", "Without a U, the gap in r²SCAN of a compound with moments on an open d shell can be several times too narrow."]}, "run_times": {"relaxation_and_ground_state": ["r²SCAN single point, 4 runs (10 atoms): from 6 s (162 k-points, light settings) to 11 s (6×6×6 k-mesh, spin-polarised, light settings) on 4 vCPUs (Intel Xeon), summing to 36 s.", "r²SCAN single point, 7 runs (spin-polarised): from 4 s (20 atoms, 81 k-points, light settings) to 20 s (20 atoms, 108 k-points, light settings) on 16 vCPUs, summing to 89 s.", "r²SCAN relaxation, 2 runs (spin-polarised): 6 s (10 atoms, 162 k-points, 5 steps) and 20 s (20 atoms, 150 k-points, 4 steps) on 16 vCPUs.", "r²SCAN single point with band energies, 4 runs (20 atoms, spin-polarised): from 8 s (48 k-points, bands at 12 k-points) to 47 s (150 k-points, bands at 260 k-points) on 16 vCPUs, summing to 1.7 min.", "r²SCAN+SOC single point with band energies, 2 runs (20 atoms, 48 k-points): 74 s (with a search for the band edges over many further k-points) and 81 s (bands at 12 k-points) on 16 vCPUs (Intel Xeon).", "Together these used 1.7 vCPU-hours."]}}